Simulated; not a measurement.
{"formula": "KTbS2", "space_group": "R-3m", "property": "point defect", "of": {"defect": "P on S's site"}, "method": {"name": "r²SCAN+rVV10 supercell at one k-point, searched from several starting structures in PBEsol, corrected for its size, and set against HSE06's band edges", "program": "VASP 6.6.1, with our DFT code for the band edges and the permittivity, and pydefect 0.10.1 for the correction", "known_error": "Twenty-four acceptors' levels were 0.26 eV from measured ones on average, and mostly too deep, and localised holes were up to 0.8 eV too deep; formation energies were 0.5 eV off for Schottky and Frenkel pairs, nearly all in halides, and a like calculation of neutral oxygen vacancies was 0.8 eV off."}, "notes": ["Charges from +3 to −1 were calculated, in a supercell of 48 atoms whose images lie 11.1 Å apart. There, at one mean-value k-point, away from Γ, VASP relaxed 18 defect structures with PBEsol, and then, with r²SCAN+rVV10, the best at each charge that the defect held. A relaxation stops, often at its first step in the second functional, once it is predicted to gain under 4 meV more in the first or 8 meV in the second, and that gain is counted. One that runs out of steps may have up to 50 meV left. The size correction (after Kumagai and Oba) uses a static permittivity of 7.0 to 13.4 by axis.", "The remaining notes are on the crystal's structure and ground state.", "Tb is calculated as trivalent, with its 4f electrons held in the core, so their moment and levels are left out. Its PAW file is pslibrary's, regenerated with an added f projector that was set by agreement with VASP.", "The gap in r²SCAN+rVV10 is usually too narrow, but the 4f levels that are left out, above all Pr's and Tb's, can really lie inside a wide gap, and make the real one narrower still."], "caution": "Some of these results are doubtful; see the notes after them.", "values": {"host_band_gap_eV": 3.2, "stable_charges": [3, 2, 0, -1], "further_charges_may_be_stable": true, "transition_levels": [{"charges": "+3/+2", "above_valence_band_eV": 0.52, "below_conduction_band_eV": 2.67}, {"charges": "+2/0", "above_valence_band_eV": null, "below_conduction_band_eV": null}, {"charges": "0/-1", "above_valence_band_eV": 1.49, "below_conduction_band_eV": 1.7, "kind": "hole localised at the defect"}], "formation_energy_with_fermi_level_at_valence_band_top_eV": {"+3": -0.26, "+2": 0.27, "+1": 0.91, "0": 1.46, "-1": 2.96}, "formation_energy_with_fermi_level_in_mid_gap_eV": 1.36, "growth_for_these_energies": {"favours_the_defect": "most", "chemical_potentials_from_elements_at_0_K_eV": {"P": -0.46, "S": -2.39}, "in_equilibrium_with": ["solid K₂S from the Materials Project", "solid K₂P₃ from the Materials Project", "solid TbP from the Materials Project"]}, "unpaired_electrons": {"+3": 0, "+2": 1, "0": 1, "-1": 0}}, "structure": {"cell": {"a": 4.037, "c": 21.801}, "sites": [["K", "3a", 0, 0, 0], ["Tb", "3b", 0, 0, 0.5], ["S", "6c", 0, 0, 0.2351]], "relaxed_in": "r²SCAN+rVV10", "starting_structure": "a measured one from the Crystallography Open Database"}, "ground_state": {"method": "r²SCAN+rVV10", "program": "our DFT code", "energy_above_hull_meV_per_atom": 0, "magnetic_order_without_4f_moments": "none"}, "notes_on_the_results": {"notes": ["Aligned by the mean electrostatic potential, HSE06's valence-band top lies 0.36 eV below r²SCAN+rVV10's, and its conduction-band bottom 0.22 eV above r²SCAN+rVV10's, whose gap is 2.62 eV with the supercell's settings. The 4f electrons of Tb are held in the core, so any band edge, level or trapping that they would bring is left out. Unless it is said below, a deep level stays put while those edges move, so its depth changes by that edge's shift.", "The level (+2/0) isn't settled, since if the localised hole comes out too deep, it comes out too near the valence band. The crossing (+2/−1) doesn't depend on that, and lies 0.90 eV above the valence-band top. At the level (0/−1) the hole is localised on a single P (one with 3 K and 3 Tb neighbours). Its energy is taken from the orbital that it empties, in the distorted cell with that orbital filled, since r²SCAN would spread it out, and moves with the valence-band top from r²SCAN to HSE06. In our tests holes that spread this far over their neighbours came out 0.2 to 0.3 eV too deep in a cell of the usual size.", "At a charge of −1, it has 3 Tb at 2.71 Å and 3 K at 3.15 Å, where S had 3 Tb at 2.77 Å and 3 K at 3.17 Å. At a charge of +2, with one unpaired electron and 54% of the atoms' spin on one P, it has 1 S at 2.16 Å, 2 Tb at 2.73 Å and 1 K at 3.36 Å, where S had 3 Tb at 2.77 Å and 3 K at 3.17 Å (of which 2 K are now 3.90 Å away and 1 Tb is now 3.15 Å away), and lies 0.9 Å off the site, and one S atom has moved 0.7 Å towards the defect's site. At a charge of +3, it has 2 S at 2.17 Å and 3 Tb at 2.59 to 2.93 Å, where S had 3 Tb at 2.77 Å and 3 K at 3.17 Å (of which 3 K are now 4.11 to 4.57 Å away), and lies 1.4 Å off the site, and one Tb atom has moved 0.8 Å away from the defect's site. At a charge of 0 the defect has the localised hole. 44% of its orbital is on one P, with 27% in all on two Tb nearby. The P's 3 bonds to Tb, of 2.71 Å, lengthen by 0.12 Å, and its 3 bonds to K, of 3.15 Å, lengthen by between 0.01 and 0.05 Å.", "The following capture's numbers are only for information, and aren't settled, since the carrier is loosely trapped, and in GaN such a one's emission came out 0.8 eV too low. At a charge of 0 the defect can capture an electron from the conduction-band bottom, which frees 1.70 eV. The atoms then move, by 2.6 amu^½ Å in mass-weighted distance, and give 0.54 eV to phonons, so the emission peaks at 1.17 eV. Of that relaxation, 0.23 eV is the correction for the cell's size, mostly for the ions' polarisation beyond it. The motion and its forces are only those within the cell. By the forces that set off that motion, the phonons' mean energy is 26 meV, and so the Huang–Rhys factor is 21. That makes the band 0.28 eV wide at half its height in the cold, and 0.41 eV at 300 K. The two states' parabolas cross 0.64 eV up, which is the classical barrier to capture without light. Any error in HSE06's gap passes into these energies.", "These numbers aren't settled, and are only for information. Counted from the valence-band top, the runs put the level (+2/0) at 0.60 eV.", "With the Fermi level less than 0.09 eV above the valence-band top, or less than 0.24 eV below the conduction-band bottom, its energy is below zero, so it would form until it had pushed the Fermi level back.", "Only the nearest neighbours are listed, so longer bonds may be left out. HSE06 often makes so wide a gap too narrow, by a few tenths of an eV or, in the widest, by over 2 eV, so levels may lie further from one edge or both than is given, and one just inside the true gap may be missed. The edges' error also passes into the formation energies of charged states, and of those with a shallow or localised carrier."]}, "run_times": {"this_property": ["Our DFT code, r²SCAN single point, 2 runs (4 atoms): 6 s (108 k-points) and 8 s (400 k-points) on 4 vCPUs (AMD EPYC).", "Our DFT code, r²SCAN single point with band energies, 3 runs (4 atoms): from 5 s (108 k-points, bands at 8 k-points) to 7 s (196 k-points, bands at 4 k-points) on 4 vCPUs (AMD EPYC), summing to 19 s.", "Our DFT code, HSE06 single point (4 atoms, 108 k-points): 12 s on 16 vCPUs (AMD EPYC).", "Our DFT code, r²SCAN DFPT Γ-point phonons, permittivity and Born charges with their ground state (4 atoms, 108 k-points, 256-point k-mesh for the field's response in a reduced basis, 400-point k-mesh for the sum of the electric susceptibility): 2.7 min on 4 vCPUs (AMD EPYC).", "pydefect, finite-size charge corrections, 25 runs: 2 to 3 s each on 4 vCPUs (AMD EPYC), summing to 60 s.", "Its runs, timed or not, include those on the perfect crystal, and any on an element, but not those behind its hull of competing phases."]}}